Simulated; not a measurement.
{"formula": "CsRbNpCl6", "space_group": "P-31c", "property": "band gap", "method": {"name": "HSE06, without phonons or spin–orbit coupling", "program": "dft", "known_error": "We have no test on such magnets, and in our tests on four magnetic dioxides of actinides HSE06 missed the measured gap by 0.3 eV on average."}, "notes": ["Spin–orbit coupling, which is left out, splits a partly filled f shell, and may change this gap markedly.", "The remaining notes are on the crystal's structure and ground state.", "A partly filled 5f shell has several states in r²SCAN, and a calculation can end in one that is up to 0.1 eV per atom above the lowest, with another gap and another ranking of the magnetic orders.", "The ground state's moments on neptunium are the spins alone, without the orbital moments that spin–orbit coupling brings. The real moments on neptunium, and their order, may be quite different, or they may vanish.", "r²SCAN puts the filled 5f levels of neptunium too high and the empty ones too low, so the real gap may be much wider than r²SCAN's, as it was by 1.5 to 2 eV in our tests of three dioxides.", "r²SCAN+rVV10 can choose the wrong magnetic order, or give one to a crystal that really has none."], "caution": "The crystal's structure or ground state is in some doubt; see the notes after the results.", "structure": {"cell": {"a": 8.305, "c": 10.626}, "sites": [["Cs", "2c", "1/3", "2/3", 0.25], ["Rb", "2b", 0, 0, 0], ["Np", "2d", "2/3", "1/3", 0.25], ["Cl", "12i", 0.0808, 0.4008, 0.6116]], "relaxed_in": "r²SCAN+rVV10", "starting_structure": "a calculated one from the Alexandria database"}, "values": {"band_gap_eV": 3.61, "gap_type": "direct", "valence_top_at": "Γ", "conduction_bottom_at": "Γ", "least_direct_gap_eV": 3.61, "band_gap_with_spin_orbit_eV": null}, "ground_state": {"method": "r²SCAN+rVV10", "program": "dft", "energy_above_hull_meV_per_atom": 63, "band_gap_eV": 1.85, "band_gap_with_spin_orbit_eV": 1.59, "magnetic_order": "ferromagnetic", "kind_of_order_is_decided_in_this_method": false}, "notes_on_the_results": {"notes": ["Both edges belong to the majority spin.", "HSE06 with spin–orbit coupling isn't set up here for magnets. The change that the coupling makes in r²SCAN+rVV10 would leave a gap of 3.35 eV, but what it does to this partly filled shell there needn't hold in HSE06.", "The remaining notes are on the crystal's structure and ground state.", "The magnetic order is undecided, since the lowest states are too close to rank with confidence. The spins lie 7.2 Å or more apart and hardly couple, so they would be paramagnetic at all but the lowest temperatures.", "The gap depends on the order: in r²SCAN+rVV10 and on the same k-points, another state, with opposed spins and no net moment, has a gap that is 0.07 eV wider."]}, "run_times": {"this_property": ["HSE06 single point with band energies (18 atoms, 18 k-points, bands at 4 k-points, spin-polarised): 6.5 min on 16 vCPUs (Intel Xeon).", "HSE06 single point with band energies (18 atoms, 18 k-points, bands at 4 k-points, spin-polarised): 2.7 min on 32 vCPUs (Intel Xeon).", "PBEsol+U single point, 7 runs (18 atoms, 2×2×2 k-mesh, spin-polarised): 25 s to 6.1 min each on 4 vCPUs (Intel Xeon), summing to 23 min.", "PBEsol+U search for the lowest filling of the orbitals (18 atoms, 2×2×2 k-mesh, spin-polarised, light settings): 18 min on 4 vCPUs (Intel Xeon).", "Together these used 6.0 vCPU-hours."]}}